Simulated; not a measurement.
{"formula": "Ca2MgMoO6", "space_group": "C2/m", "property": "effective masses", "method": {"name": "r²SCAN without spin–orbit coupling or phonons, as the bare bands' conductivity masses, averaged over each edge's carriers at 300 K", "program": "The DFT code and BoltzTraP2 26.3.1", "known_error": "In our tests against HSE06 with spin–orbit coupling, r²SCAN's mean masses were 8% off for the electrons of 12 semiconductors and 13% off for the holes of nine, which were mostly too light."}, "notes": ["A carrier's mass is the harmonic mean over directions.", "The distance to the next band is the least at one k-point, among the states within 0.1 eV of the edge.", "Coordinates of k are in the reciprocal axes of the conventional cell.", "The remaining notes are on the crystal's structure and ground state.", "The gap in r²SCAN is typically 20 to 30% too narrow, by our tests."], "structure": {"cell": {"a": 9.425, "b": 5.474, "c": 5.479, "beta": 125.19}, "sites": [["Ca", "4i", 0.2498, 0, 0.7332], ["Mg", "2a", 0, 0, 0], ["Mo", "2d", 0, 0.5, 0.5], ["O", "4i", 0.2617, 0, 0.1668], ["O", "8j", 0.052, 0.2561, 0.312]], "relaxed_in": "r²SCAN", "starting_structure": "a calculated one from the Alexandria database"}, "values": {"electron_mass_mₑ": 1.6, "electron_masses_by_direction_mₑ": {"along b": 0.94, "at 4° from c": 1.5, "at 4° from the normal to the bc plane": 12}, "electron_density_of_states_mass_mₑ": 2.4, "effective_density_of_conduction_states_at_300_K_per_cm3": 9.3e+19, "conduction_bottom_at": "zone-boundary point k = (1, 0, 0)", "distance_to_the_next_conduction_band_eV": 0.19, "hole_mass_mₑ": 2.2, "hole_masses_by_direction_mₑ": {"along c": 1.5, "along b": 1.6, "normal to the bc plane": 14}, "hole_density_of_states_mass_mₑ": 3.3, "effective_density_of_valence_states_at_300_K_per_cm3": 1.5e+20, "valence_top_at": "zone-boundary point k = (1, 0, 0)", "distance_to_the_next_valence_band_eV": 0.1}, "ground_state": {"method": "r²SCAN", "program": "dft", "energy_above_hull_meV_per_atom": 20, "magnetic_order": "none"}, "notes_on_the_results": {"notes": ["The remaining notes are on the crystal's structure and ground state.", "Another structure of this formula, one from Alexandria in space group P2_1/c, lies 20 meV per atom below the crystal."]}, "run_times": {"this_property": ["r²SCAN single point with band energies (10 atoms, 72 k-points, bands at 121 k-points): 17 s on 4 vCPUs (AMD EPYC).", "r²SCAN single point with band energies, 4 runs (10 atoms, 72 k-points): from 6 s (bands at 256 k-points) to 10 s (bands at 320 k-points) on 16 vCPUs (AMD EPYC), summing to 33 s.", "BoltzTraP2, band interpolation and Boltzmann transport (10 atoms, 8 bands, 638 irreducible k-points): 15 s on 4 vCPUs (AMD EPYC).", "Together these used 11 vCPU-minutes."]}}